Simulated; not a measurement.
{"formula": "Rb2SnCl2F2", "space_group": "I4/mmm", "property": "effective masses", "method": {"name": "r²SCAN+rVV10 without spin–orbit coupling or phonons, as the bare bands' conductivity masses, averaged over each edge's carriers at 300 K", "program": "The DFT code and BoltzTraP2 26.3.1", "known_error": "In our tests against HSE06 with spin–orbit coupling, r²SCAN's mean masses were 8% off for the electrons of 12 semiconductors and 13% off for the holes of nine, which were mostly too light."}, "notes": ["A carrier's mass is the harmonic mean over directions.", "The distance to the next band is the least at one k-point, among the states within 0.1 eV of the edge.", "Spin–orbit coupling on its heavy atoms can change the masses markedly.", "Values are capped at 50 mₑ. A heavier mass is only rough, and the interpolation's noise can make it far too light.", "Coordinates of k are in the reciprocal axes of the conventional cell.", "The remaining notes are on the crystal's structure and ground state.", "The gap of a halide in r²SCAN+rVV10 is typically 25 to 35% too narrow, by our tests.", "With spin–orbit coupling a gap in r²SCAN+rVV10 is usually too narrow, so it needn't be nearer the real one than the gap without."], "values": {"electron_mass_mₑ": 0.65, "electron_masses_by_direction_mₑ": {"in the ab plane": 0.51, "along c": 1.5}, "electron_density_of_states_mass_mₑ": 1.1, "effective_density_of_conduction_states_at_300_K_per_cm3": 2.7e+19, "conduction_bottom_at": "zone-boundary point k = (0.5, 0.5, 0)", "distance_to_the_next_conduction_band_eV": 0.0, "hole_mass_mₑ": 0.51, "hole_masses_by_direction_mₑ": {"in the ab plane": 0.34, "along c": "over 50"}, "hole_density_of_states_mass_mₑ": 1.4, "effective_density_of_valence_states_at_300_K_per_cm3": 4.2e+19, "valence_top_at": "zone-boundary point k = (0.5, 0.5, 0.5)", "distance_to_the_next_valence_band_eV": 2.85}, "structure": {"cell": {"a": 4.672, "c": 16.606}, "sites": [["Rb", "4e", 0, 0, 0.3675], ["Sn", "2a", 0, 0, 0], ["Cl", "4e", 0, 0, 0.1714], ["F", "4c", 0, 0.5, 0]], "relaxed_in": "r²SCAN+rVV10", "starting_structure": "a calculated one from the Alexandria database"}, "ground_state": {"method": "r²SCAN+rVV10", "program": "dft", "energy_above_hull_meV_per_atom": 72, "magnetic_order": "none"}, "notes_on_the_results": {"notes": ["The valence band comes within 0.02 eV of its top at the zone-boundary point k = (0.5, 0.5, 0) too.", "Holes, whose edge lies at the zone-boundary point k = (0.5, 0.5, 0.5): 0.34 mₑ in the ab plane and 3500 along c, with a harmonic mean of 0.51. Their band comes within 0.02 eV of that edge at the zone-boundary point k = (0.5, 0.5, 0), where the gap counts as direct. Their density-of-states mass, with all bands and valleys, is 1.42 mₑ. At the edge's own wavevector, the next band lies 2.98 eV lower. Among the states within 0.1 eV of the edge, that vertical distance falls to about 2.85 eV."]}, "run_times": {"this_property": ["r²SCAN+rVV10 single point with band energies, 3 runs (7 atoms, 75 k-points): from 7 s (bands at 1 k-point) to 16 s (bands at 116 k-points) on 4 vCPUs (Intel Xeon), summing to 33 s.", "r²SCAN+rVV10 single point with band energies, 4 runs (7 atoms, 75 k-points): from 5 s (bands at 131 k-points) to 8 s (bands at 250 k-points) on 16 vCPUs, summing to 25 s.", "BoltzTraP2, band interpolation and Boltzmann transport (7 atoms, 3 bands, 517 irreducible k-points): 16 s on 4 vCPUs (AMD EPYC).", "Together these used 9.9 vCPU-minutes."]}}